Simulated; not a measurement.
{"formula": "Al", "space_group": "Fm-3m", "property": "the elastic constants, and the bulk, shear and Young's moduli", "method": {"name": "small strains, starting from the crystal as relaxed in r²SCAN+rVV10", "program": "our DFT code", "run_in": "r²SCAN+rVV10", "as_run": ["Our DFT code strained the relaxed crystal, in r²SCAN+rVV10."], "in_general": "The cell is strained slightly along each independent direction, its atoms are relaxed, and the elastic constants are read from the stresses, in the ground state's own method and magnetic order. The moduli are Hill's means for a dense polycrystal at 0 K. They say how a perfect crystal gives at first, and nothing of when it yields or breaks. Our DFT code, VASP or ABINIT gives the forces and stresses, and our own scripts fit the constants to them. Outside our DFT code they also relax the atoms, and they correct VASP's stress for its cutoff."}, "notes": ["Our DFT code strained the relaxed crystal, in r²SCAN+rVV10."], "structure": {"cell": {"a": 3.988}, "sites": [["Al", "4a", 0, 0, 0]], "relaxed_in": "r²SCAN+rVV10", "starting_structure": "a measured one from the Crystallography Open Database"}, "values": {"bulk_modulus_in_GPa": 94, "shear_modulus_in_GPa": 44, "Young's_modulus_in_GPa": 115}, "notes_on_the_results": {"notes": ["Elastic constants in GPa (atoms relaxed under strains of about 2%): C₁₁ = 146, C₁₂ = 68.7, C₄₄ = 48.5.", "A polycrystal, by Hill's mean: bulk modulus 94.5 GPa, shear modulus 44.3 GPa, Young's modulus 115 GPa, Poisson's ratio 0.30."]}, "run_times": {"this_calculation": ["Our DFT code, r²SCAN+rVV10 relaxation in a fixed cell for the elastic constants, 2 runs (1 atom, 29×29×29 k-mesh, 1 step): 7 to 10 s each on 16 vCPUs."]}}